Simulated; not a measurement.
{"formula": "La2AgGa10", "space_group": "I4/mmm", "property": "relaxed structure and formation energy", "method": {"name": "r²SCAN", "program": "dft", "known_error": "On alloys and other crystals with few anions or none in our tests, it missed measured formation enthalpies by 0.05 eV per atom and volumes by 1.5% on average. Its competing phases and elements may have used any of our builds. Put on one zero, their energies agreed within 0.13 meV per atom in nine of ten, but about one magnetic run in fifty ended in another state."}, "notes": ["A learned potential took the relaxation's first steps, and DFT finished it. No distortion of lower symmetry was looked for, except any that an order of spins or orbitals brings, so the crystal may be unstable against one.", "The hull is built from a list of measured and predicted phases of these elements, in the same method. Most of those were relaxed by a learned potential and then loosely by DFT, which in a few left the potential's cell as it was.", "In our tests the cohesive energies of 22 transition metals missed by 0.4 eV per atom on average, and a compound carries its elements' errors in proportion.", "The states at the Fermi level are averaged over about 0.1 eV.", "A label such as Ga1 counts that element's sites, in the structure's order.", "The formation energy is relative to double hcp La, fcc Ag and α-Ga.", "Our list of phases has no other structure of this formula, so none was compared."], "structure": {"cell": {"a": 4.511, "c": 25.608}, "sites": [["La", "4e", 0, 0, 0.1476], ["Ag", "2a", 0, 0, 0], ["Ga", "4d", 0, 0.5, 0.25], ["Ga", "4e", 0, 0, 0.3014], ["Ga", "4e", 0, 0, 0.397], ["Ga", "8g", 0, 0.5, 0.0526]], "relaxed_in": "r²SCAN", "before_relaxation": {"source": "a guess, made by putting other elements into another crystal's structure, and relaxing or resizing it with learned potentials", "space_group": "I4/mmm", "cell": {"a": 4.475, "c": 25.743}, "sites": [["La", "4e", 0, 0, 0.1464], ["Ag", "2a", 0, 0, 0], ["Ga", "4d", 0, 0.5, 0.25], ["Ga", "4e", 0, 0, 0.3016], ["Ga", "4e", 0, 0, 0.3959], ["Ga", "8g", 0, 0.5, 0.053]]}}, "values": {"formation_energy_eV_per_atom": -0.451, "energy_above_hull_meV_per_atom": 0, "cohesive_energy_eV_per_atom": 3.46, "band_gap_eV": 0.0, "states_at_fermi_level_per_eV_per_atom": 0.25, "unenhanced_sommerfeld_coefficient_mJ_per_K2_per_mol_of_atoms": 0.59, "density_g_per_cm3": 6.9, "volume_Å3_per_atom": 20.04, "magnetic_order": "none", "dimensions_of_bonding": 3, "is_polar": false, "nearest_neighbours_Å": {"Ga–Ga": 2.45, "Ag–Ga": 2.63, "La–Ga": 3.32}, "neighbours": {"La": "16 Ga at 3.32 to 3.46 Å", "Ag": "8 Ga at 2.63 Å [cube]", "Ga1": "8 Ga (4 at 2.61 and 4 at 3.19 Å) and 4 La at 3.46 Å", "Ga2": "5 Ga (1 at 2.45 and 4 at 2.61 Å) and 4 La at 3.45 Å", "Ga3": "5 Ga (1 at 2.45 and 4 at 2.60 Å) and 4 La at 3.39 Å", "Ga4": "7 Ga (2 at 2.60, 1 at 2.69 and 4 at 3.19 Å), 2 Ag at 2.63 Å and 2 La at 3.32 Å"}, "shortest_distances_of_other_pairs_Å": {"La–Ag": 3.78}, "lowest_mixture_of_other_formulas": [{"formula": "LaAgGa6", "space_group": "P4/mmm", "share_of_atoms": 0.369, "formation_energy_eV_per_atom": -0.379, "structure_is_from": "Alexandria"}, {"formula": "LaGa6", "space_group": "C2/m", "share_of_atoms": 0.323, "formation_energy_eV_per_atom": -0.419, "structure_is_from": "our own calculations"}, {"formula": "La2AgGa7", "space_group": "P-4m2", "share_of_atoms": 0.308, "formation_energy_eV_per_atom": -0.569, "structure_is_from": "OQMD"}], "energy_above_that_mixture_meV_per_atom": 0}, "notes_on_the_results": {"notes": ["The relaxed crystal is itself among the listed phases, one built by analogy with a form of Ce₂PdGa₁₀.", "No lower state came from starting with parallel or opposed spins."]}, "run_times": {"relaxation_and_ground_state": ["The learned potential PET-MAD, first guess at the structure, which DFT may not use (13 atoms): 16 s on 4 vCPUs (AMD EPYC).", "r²SCAN single point, 7 runs (13 atoms): from 9 s (128 k-points, light settings) to 26 s (128 k-points, spin-polarised, light settings) on 4 vCPUs (AMD EPYC), summing to 2.0 min.", "r²SCAN single point, 4 runs (26 atoms, spin-polarised, light settings): from 18 s (64 k-points) to 31 s (100 k-points) on 16 vCPUs, summing to 91 s.", "r²SCAN relaxation (13 atoms, 144 k-points, 6 steps): 11 s on 16 vCPUs (AMD EPYC).", "r²SCAN single point with band energies (13 atoms, 243 k-points, bands at 127 k-points): 16 s on 16 vCPUs (AMD EPYC).", "Together these used 41 vCPU-minutes."]}}